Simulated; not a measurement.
{"formula": "BiFeO3", "space_group": "R3c", "property": "relaxed structure and ground state", "method": {"name": "PBE+U (U = 3.5 eV on Fe)", "program": "dft", "in_general": "The crystal is relaxed with density functional theory in a plane-wave PAW code, using PBE+U, with spin. That is PBE, a GGA functional, with Dudarev's U of 2.4 eV on V, 2.8 eV on Cr, 3.9 eV on Mn, 3.5 eV on Fe, 3.32 eV on Co, 6.2 eV on Ni, 4.38 eV on Mo and 6.2 eV on W. DFT starts from a learned potential's guess (PET-MAD or PET-OMat) where that lies near the starting structure, and from the starting structure too where the guess goes far. A few collinear magnetic orders are tried wherever a moment survives, and the relaxation keeps the starting symmetry unless such an order, or an order of the orbitals, lowers it. All this is at 0 K, for perfectly ordered crystals, without zero-point energy, spin–orbit coupling or long-range dispersion forces. Each U acts on the metal's d orbitals, made orthogonal to its neighbours' orbitals. The values are those that Wang et al. use (2021, Sci. Rep. 11, 15496), but we refitted V's, Cr's and Fe's to measured enthalpies, since theirs act on other orbitals and are too strong on these. With a U the d electrons can settle in several states, so the DFT code searches for the lowest within the cell. Where its orbitals have less symmetry than the crystal, the atoms are free to follow.", "caveats": ["Spin–orbit coupling, which is left out, may narrow this gap. In our tests on 266 insulators with bismuth, pooled over methods from PBE and r²SCAN to hybrids and G₀W₀, it took 0.45 eV off the gap in the median, and up to 1.7.", "The reference energies of O₂, F₂, Cl₂ and each metal with a U, and most values of U, were fitted to measured formation enthalpies, which may have included this crystal's."]}, "structure": {"cell": {"a": 5.636, "c": 14.127}, "sites": [["Bi", "6a", 0, 0, 0], ["Fe", "6a", 0, 0, 0.2205], ["O", "18b", 0.1032, 0.3509, 0.2847]], "relaxed_in": "PBE+U (U = 3.5 eV on Fe)", "starting_structure": "a measured one from the Crystallography Open Database", "before_relaxation": {"space_group": "R3c", "cell": {"a": 5.579, "c": 13.869}, "sites": [["Bi", "6a", 0, 0, 0], ["Fe", "6a", 0, 0, 0.2202], ["O", "18b", 0.1136, 0.3514, 0.2852]]}}, "values": {"volume_Å3_per_atom": 12.96, "density_g_per_cm3": 8.02, "formation_energy_eV_per_atom": -1.573, "band_gap_eV": 2.08, "least_direct_gap_eV": 2.18, "magnetic_order": "antiferromagnetic", "net_spin_moment_μB_per_formula_unit": 0.0, "largest_atomic_spin_moment_μB": 3.79}, "measured": ["Measured at 298 K: a = 5.579 Å and c = 13.869 Å (Palewicz et al., Acta Crystallographica B, 2007; COD 2102909). The relaxed volume is 4.0% larger. In the measured cell, the relaxed fractional coordinates put every atom within 0.06 Å of its measured place."], "notes_on_the_results": {"notes": ["Relaxed BiFeO₃: space group R3c, 10 atoms in the primitive cell, 12.96 Å³ per atom, 8.02 g/cm³", "Neighbours: Bi has 6 O (3 at 2.31 and 3 at 2.51 Å). Fe has 6 O (3 at 1.98 and 3 at 2.15 Å) [FeO₆ octahedron, angles 80 to 101°]. O has 2 Fe at 1.98 and 2.15 Å and 2 Bi at 2.31 and 2.51 Å. The shortest Bi–Fe distance is 3.11 Å.", "Formation energy: −1.573 eV per atom, from rhombohedral Bi (space group R-3m), Fe's fitted energy and O₂'s fitted energy.", "Magnetism: antiferromagnetic, with no net moment. Spins are opposed in all of the Fe–Fe pairs at 4.02 Å and in none at 5.64 Å. The spins form alternating (001) layers, 2.4 Å apart. The pairs that O bridges at over 140° are Fe–O–Fe at 4.02 Å (153°), all opposed. The moments within atomic spheres, whose radii are about 0.4 of each atom's shortest bond and so grow with it, are Fe ±3.79, O ±0.05 μB.", "This is the lowest state found from seven collinear starts. On the structure relaxed from parallel spins, rougher runs with fewer k-points give the states these energies in meV per Fe, by the share of Fe–Fe pairs that are opposed: this order (all at 4.04 Å and none at 5.66 Å), −215; 2/3 at 4.04 Å and 2/3 at 5.66 Å, −155; half at 4.04 Å and 2/3 at 5.66 Å, −121; half at 4.04 Å and none at 5.66 Å, −117; parallel, 0. With each relaxed and with the full k-points, this state lies 230 meV per Fe below parallel spins. The list leaves out further states, from −85 up.", "Occupations of the d shells' natural orbitals, out of 1 for each spin, with U = 3.5 eV on Fe: Fe, majority 1.00 × 3, 0.99 × 2 and minority 0.28 × 2, 0.11 × 3.", "Band gap (PBE+U): 2.08 eV, indirect, from a point near k = (0.14, 0.18, 0.69) to the zone-boundary point k = (0, 0, 1.5). The least direct gap is 2.18 eV, at a point near k = (0.13, 0.14, 1.04). Spin–orbit coupling, which is left out, may narrow this gap. In our tests on 266 insulators with bismuth, pooled over methods from PBE and r²SCAN to hybrids and G₀W₀, it took 0.45 eV off the gap in the median, and up to 1.7. Here k is in the reciprocal axes of the conventional cell."]}, "run_times": {"this_calculation": ["PBE+U single point, 11 runs: from 5 s (10 atoms, 4×4×4 k-mesh, light settings) to 18 s (10 atoms, 7×7×7 k-mesh, spin-polarised) on 4 vCPUs (Intel Xeon), summing to 1.9 min.", "PBE+U relaxation, 2 runs (10 atoms, 4×4×4 k-mesh, spin-polarised, 7 steps): 11 to 19 s each on 4 vCPUs (Intel Xeon).", "PBE+U single point with band energies, 3 runs (10 atoms, 7×7×7 k-mesh, spin-polarised): from 13 s (bands at 91 k-points) to 24 s (bands at 117 k-points) on 16 vCPUs, summing to 51 s.", "PBE+U single point with band energies (10 atoms, 7×7×7 k-mesh, bands at 19 k-points, spin-polarised): 27 s on 4 vCPUs (Intel Xeon).", "Together these used 25 vCPU-minutes."]}}